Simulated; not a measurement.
{"formula": "ZrFeGe3", "space_group": "Pbcm", "property": "orbital make-up of the electronic states", "method": {"name": "r²SCAN, with Löwdin's projections of the states", "program": "our DFT code", "known_error": "In our tests on 61 crystals, our DFT code and VASP agreed within 0.05 eV on a centre and 1 point on a share nine times in ten, but another choice of orbitals often changes a share by 10 to 60% of itself, and typically moves a centre by 0.1 eV, or by 0.3 for an early metal's d and 0.7 for a metal's p."}, "notes": ["Our DFT code projects the states on free atoms' orbitals, made orthogonal by Löwdin's method, and our own script averages over energy, so counts and shares are approximate.", "A shell's centre is the mean energy of the middle 80% of its filled states, over all its element's atoms, and its marks are the means around their 10% and 90% points. Its count includes its share of the bonds, so a formally empty shell has one too.", "Energies are from the Fermi level, and states are counted down to −12 eV, or −17 for Zr 4d, Ge 4s and Ge 4p. A shell may have gaps between its marks, so its centre is a mean and needn't be a level. Weight in a distant band can pull a mark far out, and the centre too.", "Densities of states are of both spins, and are converged to about 5%, except beside narrow peaks and in dips. Those at the Fermi level are averaged over about 0.1 eV, so beside a steep edge they take in its tail.", "The rest of the states lies in shells that aren't named, such as most elements' outer s, or in no orbital, as between the atoms. Most metals' empty p shells aren't projected on, so their neighbours' counts and shares take in part of that weight.", "The remaining notes are on the crystal's structure and ground state.", "r²SCAN puts the magnetic metals Cr, Fe and Co too low in energy beside many of their compounds, so one that has been made can seem unstable, most of all where that element is among its competing phases.", "r²SCAN can give a metal moments that are too large, or that the real one lacks, and can choose the wrong order."], "caution": "The crystal's structure or ground state is in some doubt; see the notes after the results.", "values": {"filled_shells": {"Zr 4d": {"electrons_per_atom": 3.2, "centre_eV": -2.38, "lower_mark_eV": -7.2, "upper_mark_eV": -0.6}, "Fe 3d": {"electrons_per_atom": 6.8, "centre_eV": -2.74, "lower_mark_eV": -4.7, "upper_mark_eV": -0.8}, "Ge 4s": {"electrons_per_atom": 1.4, "centre_eV": -8.67, "lower_mark_eV": -11.4, "upper_mark_eV": -3.9}, "Ge 4p": {"electrons_per_atom": 2.8, "centre_eV": -3.32, "lower_mark_eV": -8.0, "upper_mark_eV": -1.0}}, "states_at_the_fermi_level_per_eV_per_atom": 0.26, "mean_states_per_eV_per_atom_in_ranges_from_the_fermi_level": {"−1.5 to 0 eV": 0.59, "−0.3 to 0 eV": 0.34, "0 to 0.3 eV": 0.29, "0 to 1.5 eV": 0.49}, "shares_at_the_fermi_level_percent": {"Fe 3d": 34, "Ge 4p": 30, "Zr 4d": 28, "Ge 4s": 4, "the rest": 4}, "states_at_the_fermi_level_per_eV_per_atom_of_its_element": {"Zr 4d": 0.37, "Fe 3d": 0.44, "Ge 4s": 0.016, "Ge 4p": 0.13}}, "structure": {"cell": {"a": 11.652, "b": 5.369, "c": 5.327}, "sites": [["Zr", "4d", 0.1879, -0.0009, 0.25], ["Fe", "4c", 0.4044, 0.25, 0], ["Ge", "4c", 0.0008, 0.25, 0], ["Ge", "4d", 0.268, 0.5076, 0.25], ["Ge", "4d", 0.4266, 0.8666, 0.25]], "relaxed_in": "r²SCAN", "starting_structure": "a calculated one from the Alexandria database"}, "ground_state": {"method": "r²SCAN", "program": "our DFT code", "energy_above_hull_meV_per_atom": 69, "magnetic_order": "antiferromagnetic"}, "notes_on_the_results": {"notes": ["Within 1.5 eV of the Fermi level the density of states, per eV and atom and averaged over about 0.1 eV, is highest (0.91) at the lower end of that range. Within 1.5 eV of the Fermi level it is lowest (0.26) at the Fermi level.", "The remaining notes are on the crystal's structure and ground state.", "In its magnetic order, a distortion strains the crystal by up to 0.5% and shifts atoms by up to 0.06 Å, which is averaged out in the structure that is given."]}, "run_times": {"this_property": ["Our DFT code, r²SCAN single point with density of states (40 atoms, 84 k-points, 468-point k-mesh for the density of states, spin-polarised): 20 min on 16 vCPUs (Intel Xeon)."]}}